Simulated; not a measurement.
{"formula": "CICl2F3", "space_group": "Cmce", "property": "spin–orbit splittings at the band edges", "method": {"name": "r²SCAN with spin–orbit coupling", "program": "dft", "known_error": "In our tests on 11 semiconductors with no atom heavier than tellurium, r²SCAN's split-off energies were typically 5% under the measured ones (in Carrier and Wei, arXiv:cond-mat/0403409), while its gaps are usually too narrow, and its spin splittings have had only one test against measurement (Sakano et al., arXiv:1205.3005)."}, "notes": ["The bands, and so the gap, were made self-consistent with spin–orbit coupling, with no atom moved.", "The crystal has an inversion, which with time reversal keeps every level twofold, so no band's spins are split.", "Coordinates of k are in the reciprocal axes of the conventional cell.", "The remaining notes are on the crystal's structure and ground state.", "In a crystal of molecules, the gap in r²SCAN+rVV10 was typically 35 to 45% narrower than by G₀W₀ in our tests."], "structure": {"cell": {"a": 6.784, "b": 8.006, "c": 20.997}, "sites": [["C", "8f", 0, 0.2033, 0.0654], ["I", "8f", 0, 0.1406, 0.1698], ["Cl", "8f", 0, 0.0536, 0.6932], ["Cl", "8f", 0, 0.1502, 0.8704], ["F", "8f", 0, 0.1345, 0.5569], ["F", "16g", 0.1591, 0.1363, 0.0402]], "relaxed_in": "r²SCAN+rVV10", "starting_structure": "a measured one from the Crystallography Open Database"}, "values": {"r²SCAN_gap_without_the_coupling_eV": 2.45, "r²SCAN_gap_with_the_coupling_eV": 2.45, "valence_top_at": "zone-boundary point k = (0, 1, 0)", "conduction_bottom_at": "zone-boundary point k = (0, 1, 0)", "valence_spin_splitting_meV": 0, "valence_spin_splitting_coefficient_α_eV_Å": 0, "conduction_spin_splitting_meV": 0, "conduction_spin_splitting_coefficient_α_eV_Å": 0}, "ground_state": {"method": "r²SCAN+rVV10", "program": "dft", "energy_above_hull_meV_per_atom": 149, "magnetic_order": "none"}, "notes_on_the_results": {"notes": ["Without the coupling, neither edge is a threefold level that lies clear of the other bands, so no split-off energy is given."]}, "run_times": {"this_property": ["r²SCAN single point (28 atoms, 24 k-points): 20 s on 4 vCPUs (Intel Xeon).", "r²SCAN single point (28 atoms, 72 k-points): 14 s on 16 vCPUs (Intel Xeon).", "r²SCAN single point with band energies, 2 runs (28 atoms, 24 k-points): 6 s (bands at 9 k-points) and 22 s (bands at 54 k-points) on 16 vCPUs.", "r²SCAN+SOC single point with band energies (28 atoms, 24 k-points, with a search for the band edges over many further k-points): 30 s on 16 vCPUs (Intel Xeon).", "Together these used 21 vCPU-minutes."]}}